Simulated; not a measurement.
{"formula": "ZnTe", "crystal": "ZnTe", "space_group": "F-43m", "property": "how much a point defect lowers the lattice thermal conductivity", "of": {"defect": "As on Te's site", "site": "4c (0.25, 0.25, 0.25)", "charge": -1, "unpaired_electrons": 0, "guest's_distance_from_that_site_in_r²SCAN_Å": 0.0, "masses_amu": {"As": 74.9, "Te": 127.6}, "1e20_per_cm3_as_percent_of_the_atoms": 0.29}, "series": ["Defects on Te's site in ZnTe, at a charge of −1, as scatterers of heat", "As on Te's site in ZnTe, at each charge, as a scatterer of heat", "As on Te's site in different crystals, at a charge of −1, as a scatterer of heat"], "method": {"programs": "VASP 6.6.1 for the forces, phono3py 4.13 for three-phonon scattering and the Boltzmann equation, FourPhonon 1.3 for four-phonon scattering, and our own scripts for the sum over the three lowest branches, isotope scattering (by Tamura's formula), relaxations, force constants and T-matrix", "steps": ["The defect's spin and starting structure were taken from a separate search of ours in VASP, among several structures. By that search's energies in r²SCAN+rVV10, set against HSE06's band edges, this is its stable charge for Fermi levels from 0.08 to 2.32 eV above the valence-band top, in a gap of 2.32 eV.", "It was relaxed in r²SCAN in supercells of 64 and 216 sites, and from r²SCAN's structure in HSE06 and in PBEsol in 64, each at that method's own lattice constants, in a uniform background charge. Since one k-point can distort a defect in the small supercell, r²SCAN relaxed it there with 4 symmetric ones, and the force that one alone then leaves was taken out of the other two methods' relaxations. Its distances and stretching constants are given for the large supercell in r²SCAN, and for the small one in the other two.", "In each of those, force constants were calculated for the guest and its first neighbours, and for any far-moved or spin-bearing atoms and their neighbours, by moves of ±0.02 Å, with symmetry used for equivalent atoms. In r²SCAN's small supercell that was done for the nearest 17 atoms, out to about the second neighbours, and every method takes the outer ones' part from there. HSE06 and PBEsol take the change from the small supercell to the large one from r²SCAN. Further out, to about 12 Å, the change in the force constants comes from the defect's strain and the pure crystal's third-order constants.", "Each phonon's rate of scattering is the T-matrix's, which holds to all orders for one defect in an endless crystal (after Mingo and others, 2010). It's averaged over the defect's orientations, multiplied by the concentration, and added to the phonon's other rates. A rate that is given for a frequency is a weighted mean over the phonons within about 12% of it, each scaled to it as the fourth power (or within about 20% and as the square, for the pure crystal's). So near a sharp resonance it can be far from the rate at that very frequency. Mass and bonds interfere, so their separate parts don't add up to the whole. A resonance here is a frequency at which one scattering channel's phase shift rises through an odd multiple of π/2, where that channel scatters as strongly as it can. It may be sharp or very broad, and is counted only if the shift goes on by at least 0.1π before it falls back. The shifts are found with the crystal's spectrum smoothed over about 0.2% of its highest frequency, so a resonance that needs a sharper feature of that spectrum, such as a flat band's edge, isn't counted. In 200 tests on coarser grids of frequencies and wavevectors, 96% gave the same result within 3%. In the others the lowest resonance moved by up to 60%, or was found on only one grid.", "The pure crystal was relaxed in each method, at 0 K and with no thermal expansion. HSE06's was relaxed in r²SCAN with the hybrid's change in the forces and stress added, as found in a supercell of 64 atoms.", "Its harmonic force constants come from moving each atom by ±0.02 Å, in r²SCAN in a supercell of 216 atoms. HSE06's and PBEsol's are those, plus the method's own difference from r²SCAN in 64 atoms. Each supercell has one k-point, away from Γ, and a cutoff of 420 eV. The dipoles' long-range part has VASP's Born charges in PBEsol, and the electronic permittivity in r²SCAN from our DFT code. It's multiplied by 1.06 in HSE06 and 0.84 in PBEsol, as fitted to their distant force constants.", "Its third- and fourth-order constants were fitted to the forces in small, randomly shaken supercells, in r²SCAN and in PBEsol. HSE06 has no fit of its own. It takes r²SCAN's, with the third order multiplied by 0.99, the ratio of the two methods' cubic forces in one shaken supercell.", "The conductivity is the lattice's alone, with three-phonon, four-phonon and natural isotope scattering, and is a mean over directions unless one is named. Relaxation times were summed over a mesh of 29,791 wavevectors, except in the three lowest branches, which our own script summed over 6,000 distinct ones that crowd towards Γ. There the three- and four-phonon rates are interpolated, with the three-phonon ones near Γ calculated on meshes two and four times as fine. For longer waves than were calculated, both are taken to fall as the square of the frequency. What the full solution of the Boltzmann equation adds to the relaxation times' result was taken from a mesh of 9,261 wavevectors, and the tunnelling between branches was added."], "known_error": "This method missed our pass mark against measurements at 300 K. For 11 impurities that give few free carriers, r²SCAN's added thermal resistivity is typically off by a factor of 1.6, either way, where the mark was 1.5. The worst three are off by 2.5 to 3, and the conductivity itself typically by 22%. Of 21 pairs of their samples that differ clearly, 15 are in the right order. A twelfth impurity gave no result. It's much worse for dopants that give free carriers. For five in Si, 3C-SiC and GaN, the measured added resistivity is typically four times r²SCAN's, and can be far more, probably because the carriers' own scattering is left out. So these values aren't those of a crystal with that many free carriers. The change in the force constants is cut off beyond the nearest atoms, in every method alike. Against r²SCAN's own forces for a frozen sound wave, on ten dopants, that put the bonds' part of the scattering off by about 10% in the middle of the acoustic band, and by a typical factor of 1.5 (2.7 at worst) at the lowest frequencies tested, either way. Against published calculations of 12 defects, r²SCAN's added resistivity is within 40% for nine. For three shallow dopants it's about two to four times smaller than theirs, which we haven't explained."}, "results": {"r²SCAN": {"mean_conductivity_at_300_K_without_free_carriers_W_per_m_K": {"pure": 18.3, "1e17 per cm³": 18.2, "1e18 per cm³": 18.2, "1e19 per cm³": 18.0, "1e20 per cm³": 16.4, "1e21 per cm³": 10.4}, "defects_per_cm3_that_lower_it_by": {"a tenth": 1e+20, "half": "over 1e21"}, "with_1e20_defects_per_cm3": {"fall_at_300_K_percent": 10, "added_thermal_resistivity_at_300_K_m_K_per_kW": 6.1, "conductivity_at_300_K_with_part_of_the_scattering_W_per_m_K": {"the change of mass alone": 17.1, "the change of the bonds alone": 17.3}, "other_conductivities_W_per_m_K": {"at 200 K": {"pure": 29.7, "with_defects": 25.3}, "at 400 K": {"pure": 12.8, "with_defects": 11.9}, "at 600 K": {"pure": 7.64, "with_defects": 7.31}, "with boundaries that limit free paths to 20 nm, at 300 K": {"pure": 3.06, "with_defects": 2.84}, "with boundaries that limit free paths to 100 nm, at 300 K": {"pure": 6.65, "with_defects": 5.97}, "with boundaries that limit free paths to 1000 nm, at 300 K": {"pure": 13.0, "with_defects": 11.6}}, "below_which_half_of_the_heat_is_carried_by_relaxation_times_at_300_K": {"frequency_THz": {"pure": 1.0}, "free_path_nm": {"pure": 380}}, "mean_scattering_rates_of_phonons_at_300_K_per_ns": {"0.5 THz": {"by_the_defects": 0.024, "by_their_mass_alone": 0.015, "by_their_bonds_alone": 0.008, "in_the_pure_crystal": 3.7}, "1 THz": {"by_the_defects": 0.56, "by_their_mass_alone": 0.31, "by_their_bonds_alone": 0.27, "in_the_pure_crystal": 6.8}, "1.5 THz": {"by_the_defects": 6.6, "by_their_mass_alone": 2.9, "by_their_bonds_alone": 5.6, "in_the_pure_crystal": 49}, "2 THz": {"by_the_defects": 23, "by_their_mass_alone": 7.7, "by_their_bonds_alone": 9.4, "in_the_pure_crystal": 67}}}, "lowest_resonance": "none up to 2.9 THz, below which over 90% of the pure crystal's heat is carried", "the_guest's_neighbours": [{"to": "4 Zn", "distance_Å": 2.4, "stretching_constant_eV_per_Å2": 6.0}], "Te's_neighbours_in_the_pure_crystal": [{"to": "4 Zn", "distance_Å": 2.65, "stretching_constant_eV_per_Å2": 3.4}], "principal_stiffnesses_against_moving_that_atom_alone_eV_per_Å2": {"As": [10.7, 10.7, 10.7], "Te in the pure crystal": [7.6, 7.6, 7.6]}}, "HSE06": {"mean_conductivity_at_300_K_without_free_carriers_W_per_m_K": {"pure": 17.5, "1e17 per cm³": 17.5, "1e18 per cm³": 17.5, "1e19 per cm³": 17.3, "1e20 per cm³": 15.8, "1e21 per cm³": 10.1}, "defects_per_cm3_that_lower_it_by": {"a tenth": 1e+20, "half": "over 1e21"}, "with_1e20_defects_per_cm3": {"fall_at_300_K_percent": 9.9, "added_thermal_resistivity_at_300_K_m_K_per_kW": 6.3, "conductivity_at_300_K_with_part_of_the_scattering_W_per_m_K": {"the change of mass alone": 16.4, "the change of the bonds alone": 16.5}, "other_conductivities_W_per_m_K": {"at 200 K": {"pure": 28.4, "with_defects": 24.3}, "at 400 K": {"pure": 12.2, "with_defects": 11.3}, "at 600 K": {"pure": 7.27, "with_defects": 6.96}, "with boundaries that limit free paths to 20 nm, at 300 K": {"pure": 2.95, "with_defects": 2.74}, "with boundaries that limit free paths to 100 nm, at 300 K": {"pure": 6.41, "with_defects": 5.75}, "with boundaries that limit free paths to 1000 nm, at 300 K": {"pure": 12.5, "with_defects": 11.2}}, "below_which_half_of_the_heat_is_carried_by_relaxation_times_at_300_K": {"frequency_THz": {"pure": 1.0}, "free_path_nm": {"pure": 390}}, "mean_scattering_rates_of_phonons_at_300_K_per_ns": {"0.5 THz": {"by_the_defects": 0.023, "by_their_mass_alone": 0.015, "by_their_bonds_alone": 0.0067, "in_the_pure_crystal": 3.7}, "1 THz": {"by_the_defects": 0.54, "by_their_mass_alone": 0.32, "by_their_bonds_alone": 0.28, "in_the_pure_crystal": 6.9}, "1.5 THz": {"by_the_defects": 6.7, "by_their_mass_alone": 3.0, "by_their_bonds_alone": 6.1, "in_the_pure_crystal": 51}, "2 THz": {"by_the_defects": 25, "by_their_mass_alone": 7.9, "by_their_bonds_alone": 10, "in_the_pure_crystal": 69}}}, "lowest_resonance": "none up to 2.8 THz, below which over 90% of the pure crystal's heat is carried", "the_guest's_neighbours": [{"to": "4 Zn", "distance_Å": 2.41, "stretching_constant_eV_per_Å2": 5.8}], "Te's_neighbours_in_the_pure_crystal": [{"to": "4 Zn", "distance_Å": 2.66, "stretching_constant_eV_per_Å2": 3.4}], "principal_stiffnesses_against_moving_that_atom_alone_eV_per_Å2": {"As": [10.7, 10.7, 10.7], "Te in the pure crystal": [7.5, 7.5, 7.5]}}, "PBEsol": {"mean_conductivity_at_300_K_without_free_carriers_W_per_m_K": {"pure": 21.6, "1e17 per cm³": 21.6, "1e18 per cm³": 21.6, "1e19 per cm³": 21.4, "1e20 per cm³": 19.4, "1e21 per cm³": 11.5}, "defects_per_cm3_that_lower_it_by": {"a tenth": 9.8e+19, "half": "over 1e21"}, "with_1e20_defects_per_cm3": {"fall_at_300_K_percent": 10, "added_thermal_resistivity_at_300_K_m_K_per_kW": 5.2, "conductivity_at_300_K_with_part_of_the_scattering_W_per_m_K": {"the change of mass alone": 20.1, "the change of the bonds alone": 20.5}, "other_conductivities_W_per_m_K": {"at 200 K": {"pure": 36.4, "with_defects": 30.6}, "at 400 K": {"pure": 14.7, "with_defects": 13.7}, "at 600 K": {"pure": 8.43, "with_defects": 8.09}, "with boundaries that limit free paths to 20 nm, at 300 K": {"pure": 2.9, "with_defects": 2.73}, "with boundaries that limit free paths to 100 nm, at 300 K": {"pure": 6.35, "with_defects": 5.84}, "with boundaries that limit free paths to 1000 nm, at 300 K": {"pure": 13.5, "with_defects": 12.3}}, "below_which_half_of_the_heat_is_carried_by_relaxation_times_at_300_K": {"frequency_THz": {"pure": 0.91}, "free_path_nm": {"pure": 560}}, "mean_scattering_rates_of_phonons_at_300_K_per_ns": {"0.5 THz": {"by_the_defects": 0.025, "by_their_mass_alone": 0.016, "by_their_bonds_alone": 0.0067, "in_the_pure_crystal": 3.5}, "1 THz": {"by_the_defects": 0.69, "by_their_mass_alone": 0.36, "by_their_bonds_alone": 0.4, "in_the_pure_crystal": 6.1}, "1.5 THz": {"by_the_defects": 9.4, "by_their_mass_alone": 3.8, "by_their_bonds_alone": 7.8, "in_the_pure_crystal": 62}, "2 THz": {"by_the_defects": 16, "by_their_mass_alone": 7.2, "by_their_bonds_alone": 5.3, "in_the_pure_crystal": 83}}}, "lowest_resonance": "none up to 2.5 THz, below which over 90% of the pure crystal's heat is carried", "the_guest's_neighbours": [{"to": "4 Zn", "distance_Å": 2.4, "stretching_constant_eV_per_Å2": 5.9}], "Te's_neighbours_in_the_pure_crystal": [{"to": "4 Zn", "distance_Å": 2.63, "stretching_constant_eV_per_Å2": 3.7}], "principal_stiffnesses_against_moving_that_atom_alone_eV_per_Å2": {"As": [10.5, 10.5, 10.5], "Te in the pure crystal": [7.6, 7.6, 7.6]}}}, "agreement": "At 300 K, 1e20 of these defects per cm³ lower the mean conductivity by 10% in r²SCAN, 9.9% in HSE06 and 10% in PBEsol. So the methods agree closely on the added resistivity, whose largest value is 1.20 times the smallest. Beside that of the Te that it replaces, the guest's mean stiffness is 41% higher in r²SCAN, 42% higher in HSE06 and 38% higher in PBEsol. In every method the changes of mass and of the bonds scatter about equally. None of them has a resonance in the range that was searched.", "structure": {"host": {"cell_in_Å": {"r²SCAN": {"a": 6.114}, "HSE06": {"a": 6.138}, "PBEsol": {"a": 6.071}}, "sites_in_r²SCAN": [["Zn", "4a", 0.0, 0.0, 0.0], ["Te", "4c", 0.25, 0.25, 0.25]], "starting_structure": "a measured one from the Crystallography Open Database"}, "the_guest's_place_in_r²SCAN_as_fractions_of_the_cell": [0.25, 0.25, 0.25], "nearby_atoms_in_r²SCAN_in_Å_from_the_guest_with_x_along_a_and_y_in_the_plane_of_a_and_b": [["As", 0.0, 0.0, 0.0], ["Zn", -1.38, -1.38, -1.38], ["Zn", 1.39, 1.38, -1.38], ["Zn", 1.39, -1.38, 1.38], ["Zn", -1.38, 1.39, 1.38], ["Te", -3.03, -3.03, -0.02], ["Te", 0.02, 3.03, -3.03], ["Te", 0.02, -3.03, 3.03], ["Te", 3.03, -3.03, 0.01], ["Te", 3.03, 0.02, -3.03], ["Te", -3.03, 0.02, 3.03], ["Te", 3.03, 3.03, -0.01], ["Te", -3.03, -0.02, -3.03], ["Te", 3.03, -0.01, 3.03], ["Te", -0.02, -3.03, -3.03], ["Te", -3.03, 3.03, 0.01], ["Te", -0.01, 3.03, 3.03]]}, "notes": {"on all the methods": ["These values are for this defect alone, spread at random, with no clusters or precipitates. The higher concentrations may be far more than the crystal can dissolve.", "A charged defect comes with free carriers or with other defects that balance its charge, and their own scattering is left out, as is any heat that carriers conduct. For a shallow dopant, the free carriers can scatter more than the dopant does.", "The charge's pull on the ions is included only within the supercell. In 16 tests in r²SCAN, carrying it on to 11 Å by Coulomb's law typically raised the added resistivity by about 10% (from −4 to +21%), so it's probably a little low here, unless other charges screen that pull. The rates at the lowest frequencies typically rose by half, and at most nearly threefold, while some others fell. In 56 more tests it moved the lowest resonance by over 10% in about a tenth, and at most by a factor of two.", "Spin–orbit coupling is left out.", "In r²SCAN, the added resistivity at 1e20 per cm³ changes by 0.72% without the finest mesh of wavevectors, by relaxation times, and by 8.1% if the second neighbours' own force constants come from the strain alone.", "The pure crystal's own force constants and scattering rates were calculated once beforehand, in 942 core-hours, which the runs below leave out.", "VASP prints its BRMIX warning once in a charged cell's first, rough run, since that starts from neutral atoms' density. That one is harmless."]}, "run_times": ["r²SCAN relaxation in VASP, 3 runs (64 to 216 atoms): 502 to 5,864 s each on 32 vCPUs (AMD EPYC, Intel Xeon).", "r²SCAN relaxation in VASP (64 atoms): 208 s on 16 vCPUs (AMD EPYC).", "r²SCAN force constants in VASP, 2 runs (64 atoms): 851 to 2,614 s each on 16 vCPUs (AMD EPYC).", "the change in the force constants, and the supercell's stability, 8 runs: 1 to 3 s each on 4 vCPUs (AMD EPYC, Intel Xeon).", "r²SCAN force constants in VASP, 2 runs (216 atoms): 7,766 to 10,072 s each on 32 vCPUs (AMD EPYC).", "the T-matrix, and the Boltzmann equation in phono3py, 3 runs: 323 to 479 s each on 16 vCPUs (AMD EPYC, Intel Xeon).", "the scattering's phase shifts, for any resonances, 3 runs: 71 to 100 s each on 16 vCPUs (AMD EPYC).", "HSE06 relaxation in VASP (64 atoms): 753 s on 32 vCPUs (AMD EPYC).", "HSE06 force constants in VASP, 2 runs (64 atoms): 1,406 to 1,790 s each on 32 vCPUs (AMD EPYC).", "PBEsol relaxation in VASP (64 atoms): 185 s on 16 vCPUs (AMD EPYC).", "PBEsol force constants in VASP (64 atoms): 707 s on 16 vCPUs (AMD EPYC)."]}